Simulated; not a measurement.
{"formula": "Ba5Y8Mn4O21", "space_group": "I4/m", "property": "core-level binding energy in X-ray photoemission", "of": {"line": "Ba 3d5/2"}, "method": {"name": "r²SCAN+U (U = 1.7 eV on Mn) without the valence electrons' spin–orbit coupling, with a core electron taken out of one atom in a supercell of 76 atoms, and the valence electrons relaxed (ΔSCF)", "program": "dft", "known_error": "We have set no line with a U against a measurement. Without one, r²SCAN's own energies in crystals with a gap were usually too high, by up to 1.3 eV for a 1s line and 3.8 for others."}, "notes": ["The spins were started in the crystal's antiferromagnetic order.", "Counted from the valence band's top, an energy tells as much of that top as of the atom's charge, and a spectrum that is counted from the Fermi level would lie higher.", "The sites of Ba are numbered as the structure lists them, and a value without a site is the mean over its atoms.", "The energies are the calculation's own, with no measured line to set their scale. In the supercell, the DFT code's search for a lower state of the electrons was off. Satellites, vibrations and surfaces are left out.", "The remaining notes are on the crystal's structure and ground state.", "In our tests on oxides of divalent Mn or Ni, the gap in r²SCAN with a U was mostly too narrow, by up to 1.8 eV.", "r²SCAN+U can choose the wrong magnetic order, or give one to a crystal that really has none."], "caution": "The crystal's structure or ground state is in some doubt; see the notes after the results.", "values": {"binding_energy_from_the_valence_band_top_eV": 778.64, "binding_energy_from_the_valence_band_top_by_site_eV": {"Ba1": 778.52, "Ba2": 778.67}, "counted_from": "the valence band's top"}, "structure": {"cell": {"a": 13.876, "c": 5.751}, "sites": [["Ba", "2a", 0, 0, 0], ["Ba", "8h", 0.139, 0.4657, 0], ["Y", "8h", 0.1696, 0.7519, 0], ["Y", "8h", 0.3582, 0.5889, 0], ["Mn", "8h", 0.0402, 0.2492, 0], ["O", "2b", 0, 0, 0.5], ["O", "8h", 0.038, 0.6269, 0], ["O", "16i", 0.0485, 0.8222, 0.2511], ["O", "16i", 0.1489, 0.2574, 0.2507]], "relaxed_in": "r²SCAN+U (U = 1.7 eV on Mn)", "starting_structure": "a calculated one from the Materials Project"}, "ground_state": {"method": "r²SCAN+U", "program": "dft", "energy_above_hull_meV_per_atom": 0, "magnetic_order": "antiferromagnetic"}, "notes_on_the_results": {"notes": ["The hole leaves the supercell charged. The DFT code adds 0.43 eV for its periodic images, with the electrons' permittivity of 4.6 to 4.7 that it gives in PBEsol+U.", "The remaining notes are on the crystal's structure and ground state.", "In rougher runs, whose k-points may differ, another magnetic order lies only 2.0 meV per Mn above the one that is given, and has a gap in r²SCAN+U that is about 0.3 eV narrower."]}, "run_times": {"this_property": ["r²SCAN+U single point (76 atoms, 6 k-points, spin-polarised): 27 s on 16 vCPUs (AMD EPYC).", "PBEsol+U DFPT permittivity and Born charges with their ground state (76 atoms, 18 k-points, further k-points of its own for the field's response, spin-polarised): 13 min on 16 vCPUs (AMD EPYC).", "pydefect, image-charge correction: 3 s on 4 vCPUs (AMD EPYC).", "r²SCAN+U ΔSCF core-level binding energy from a ground state and a core-hole run, 2 runs (76 atoms, 6 k-points, spin-polarised): 1.9 to 4.2 min each on 16 vCPUs (AMD EPYC).", "r²SCAN single point (76 atoms, 6 k-points, spin-polarised): 20 s on 16 vCPUs (AMD EPYC).", "r²SCAN ΔSCF core-level binding energy from a ground state and a core-hole run (76 atoms, 6 k-points, spin-polarised): 2.2 min on 16 vCPUs (AMD EPYC).", "r²SCAN ΔSCF core-level binding energy from a ground state and a core-hole run, with its SCF unconverged (76 atoms, 6 k-points, spin-polarised): 55 min on 16 vCPUs (AMD EPYC).", "Together these used 21 vCPU-hours."]}}